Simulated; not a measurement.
{"formula": "Mo2GaC", "space_group": "P6_3/mmc", "property": "vacancy", "of": {"defect": "Ga vacancy", "charge": 0}, "method": {"name": "r²SCAN supercell, relaxed in a fixed cell", "program": "dft", "known_error": "In 25 pure metals the vacancy's energy was 0.3 eV from the measured one on average and up to 1.1 eV off; no alloy or metallic compound was checked, and of magnetic compounds only two oxides, whose O vacancies were 0.3 and 0.9 eV too high."}, "notes": ["It is in a supercell of 96 atoms that repeats every 10.6 Å.", "In the compound the chemical potential of Ga is at most its element's, and wherever it is lower, the vacancy costs less by as much."], "values": {"formation_energy_with_its_atom_put_in_its_element_eV": 1.61, "the_same_with_no_atom_moved_eV": 1.84, "element_as": "α-Ga (space group Cmce)", "change_of_net_moment_muB": 0.0}, "structure": {"cell": {"a": 3.056, "c": 13.09}, "sites": [["Mo", "4f", "1/3", "2/3", 0.5889], ["Ga", "2c", "1/3", "2/3", 0.25], ["C", "2a", 0, 0, 0]], "relaxed_in": "r²SCAN", "starting_structure": "a calculated one from the Materials Project"}, "ground_state": {"method": "r²SCAN", "program": "dft", "energy_above_hull_meV_per_atom": 46, "magnetic_order": "none"}, "notes_on_the_results": {"notes": ["Relaxing moves the nearest atoms: 6 Mo by 0.06 Å outwards on average; 6 Ga by 0.14 Å inwards on average.", "A learned potential (PET-OMat) gave DFT its first guess, and found no other low minimum by pushing the atoms around this vacancy."]}, "run_times": {"this_property": ["The learned potential PET-OMat, relaxations of a supercell with a vacancy (95 atoms, 1 defect position): 50 s on 16 vCPUs (AMD EPYC).", "r²SCAN relaxation in a fixed cell, 2 runs (18 k-points): 82 s (96 atoms, 4 steps) and 1.9 min (95 atoms, 6 steps) on 16 vCPUs (AMD EPYC).", "r²SCAN single point, 4 runs (95 atoms): from 57 s (18 k-points) to 3.6 min (180 k-points) on 16 vCPUs (AMD EPYC), summing to 9.1 min.", "r²SCAN single point, 2 runs (8 atoms): 6 s (216 k-points) and 24 s (2,160 k-points) on 4 vCPUs (Intel Xeon).", "Together these used 3.5 vCPU-hours.", "Its runs, timed or not, include those on the perfect crystal, but not any shared ones behind its element's energy."]}}